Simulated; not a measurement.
{"formula": "La6CrSn2S14", "space_group": "P1", "property": "electric field gradients and quadrupole couplings", "method": {"name": "r²SCAN", "program": "dft", "known_error": "In our tests on 74 crystals, none a known magnet or with a U, 83 quadrupole couplings lay typically 10% from the measured ones, but small ones can be far off, and in four salts with nearly degenerate d orbitals Fe's Mössbauer splittings were mostly 1.6 to 3 times too large."}, "notes": ["The gradients are for atoms at rest. Vzz is the tensor's principal value of largest size. A coupling is the size of eQVzz/h, for the isotope's tabulated quadrupole moment Q (Stone, IAEA, INDC(NDS)-0833, 2021). A site's number counts its element's sites in the structure's order.", "Spin–orbit coupling is left out, which can move the gradients at and beside Sn. In our tests it moved some heavy elements' by next to nothing, and Bi's in Bi₂Se₃ by over half.", "The gradients are those of the magnetic state, whose order, uneven filling of the orbitals or slight distortion can give a site a gradient or an asymmetry that the structure's symmetry forbids. Where it makes a site's atoms differ, the largest is given. An NQR line leaves out the hyperfine field of that order, which would split it.", "The remaining notes are on the crystal's structure and ground state.", "r²SCAN can choose the wrong magnetic order, or give one to a crystal that really has none."], "caution": "Some of these results are doubtful; see the notes after them.", "structure": {"cell": {"a": 6.059, "b": 10.254, "c": 10.36, "alpha": 60.85, "beta": 89.52, "gamma": 89.92}, "sites": [["La", "1a", 0, 0, 0], ["La", "1a", 0.0004, 0.0938, 0.4173], ["La", "1a", 0.0065, 0.577, 0.505], ["La", "1a", 0.5005, 0.4507, 0.2758], ["La", "1a", 0.5044, 0.3522, 0.8629], ["La", "1a", 0.5064, 0.8675, 0.7723], ["Cr", "1a", 0.2811, 0.2243, 0.6367], ["Sn", "1a", 0.4242, 0.8943, 0.3029], ["Sn", "1a", 0.9302, 0.5515, 0.9733], ["S", "1a", 0.032, 0.3856, 0.3759], ["S", "1a", 0.0552, 0.3125, 0.7827], ["S", "1a", 0.057, 0.9901, 0.7305], ["S", "1a", 0.2582, 0.1354, 0.1576], ["S", "1a", 0.2589, 0.739, 0.216], ["S", "1a", 0.2603, 0.8027, 0.544], ["S", "1a", 0.3181, 0.5586, 0.9678], ["S", "1a", 0.5014, 0.4595, 0.5491], ["S", "1a", 0.5067, 0.1374, 0.49], ["S", "1a", 0.5309, 0.0605, 0.9003], ["S", "1a", 0.7629, 0.3101, 0.1208], ["S", "1a", 0.7635, 0.7111, 0.0553], ["S", "1a", 0.7685, 0.6417, 0.7325], ["S", "1a", 0.8124, 0.8876, 0.3109]], "relaxed_in": "r²SCAN", "starting_structure": "a guess, made by putting other elements into a known structure and scaling its cell"}, "values": {"sites": {"La1": {"Vzz_1e21_V_per_m2": -8.28, "asymmetry": 0.95, "Vzz_axis": "at 40° to its shortest bond (to S)", "isotope": "139La", "quadrupole_coupling_size_MHz": 41.2, "highest_NQR_line_MHz": 7.98}, "La2": {"Vzz_1e21_V_per_m2": 9.56, "asymmetry": 0.8, "Vzz_axis": "at 70° to its shortest bond (to S)", "isotope": "139La", "quadrupole_coupling_size_MHz": 47.6, "highest_NQR_line_MHz": 9.51}, "La3": {"Vzz_1e21_V_per_m2": 10.1, "asymmetry": 0.54, "Vzz_axis": "at 69° to its shortest bond (to S)", "isotope": "139La", "quadrupole_coupling_size_MHz": 50.5, "highest_NQR_line_MHz": 10.5}, "La4": {"Vzz_1e21_V_per_m2": -9.07, "asymmetry": 0.96, "Vzz_axis": "at 42° to its shortest bond (to S)", "isotope": "139La", "quadrupole_coupling_size_MHz": 45.2, "highest_NQR_line_MHz": 8.73}, "La5": {"Vzz_1e21_V_per_m2": -10.1, "asymmetry": 0.98, "isotope": "139La", "quadrupole_coupling_size_MHz": 50.4, "highest_NQR_line_MHz": 9.69}, "La6": {"Vzz_1e21_V_per_m2": 11.6, "asymmetry": 0.77, "Vzz_axis": "at 88° to its shortest bond (to S)", "isotope": "139La", "quadrupole_coupling_size_MHz": 57.7, "highest_NQR_line_MHz": 11.6}, "Cr": {"Vzz_1e21_V_per_m2": -4.64, "asymmetry": 0.1, "isotope": "53Cr", "quadrupole_coupling_size_MHz": 16.8, "highest_NQR_line_MHz": 8.42}, "Sn1": {"Vzz_1e21_V_per_m2": -3.59, "asymmetry": 0.13}, "Sn2": {"Vzz_1e21_V_per_m2": -4.1, "asymmetry": 0.55}, "S1": {"Vzz_1e21_V_per_m2": 2.68, "asymmetry": 0.68, "isotope": "33S", "quadrupole_coupling_size_MHz": 4.5, "highest_NQR_line_MHz": 2.42}, "S2": {"Vzz_1e21_V_per_m2": 3.78, "asymmetry": 0.21, "isotope": "33S", "quadrupole_coupling_size_MHz": 6.34, "highest_NQR_line_MHz": 3.19}, "S3": {"Vzz_1e21_V_per_m2": 3.89, "asymmetry": 0.66, "isotope": "33S", "quadrupole_coupling_size_MHz": 6.53, "highest_NQR_line_MHz": 3.49}, "S4": {"Vzz_1e21_V_per_m2": 12.9, "asymmetry": 0.1, "isotope": "33S", "quadrupole_coupling_size_MHz": 21.7, "highest_NQR_line_MHz": 10.9}, "S5": {"Vzz_1e21_V_per_m2": 12.7, "asymmetry": 0.12, "isotope": "33S", "quadrupole_coupling_size_MHz": 21.4, "highest_NQR_line_MHz": 10.7}, "S6": {"Vzz_1e21_V_per_m2": 12.5, "asymmetry": 0.09, "isotope": "33S", "quadrupole_coupling_size_MHz": 20.9, "highest_NQR_line_MHz": 10.5}, "S7": {"Vzz_1e21_V_per_m2": 13.1, "asymmetry": 0.04, "isotope": "33S", "quadrupole_coupling_size_MHz": 21.9, "highest_NQR_line_MHz": 11.0}, "S8": {"Vzz_1e21_V_per_m2": 4.28, "asymmetry": 0.16, "isotope": "33S", "quadrupole_coupling_size_MHz": 7.18, "highest_NQR_line_MHz": 3.61}, "S9": {"Vzz_1e21_V_per_m2": 4.34, "asymmetry": 0.38, "isotope": "33S", "quadrupole_coupling_size_MHz": 7.28, "highest_NQR_line_MHz": 3.73}, "S10": {"Vzz_1e21_V_per_m2": 2.96, "asymmetry": 0.1, "isotope": "33S", "quadrupole_coupling_size_MHz": 4.97, "highest_NQR_line_MHz": 2.49}, "S11": {"Vzz_1e21_V_per_m2": 13.0, "asymmetry": 0.12, "isotope": "33S", "quadrupole_coupling_size_MHz": 21.9, "highest_NQR_line_MHz": 11.0}, "S12": {"Vzz_1e21_V_per_m2": 12.7, "asymmetry": 0.14, "isotope": "33S", "quadrupole_coupling_size_MHz": 21.3, "highest_NQR_line_MHz": 10.7}, "S13": {"Vzz_1e21_V_per_m2": 12.3, "asymmetry": 0.15, "isotope": "33S", "quadrupole_coupling_size_MHz": 20.6, "highest_NQR_line_MHz": 10.3}, "S14": {"Vzz_1e21_V_per_m2": 12.9, "asymmetry": 0.05, "isotope": "33S", "quadrupole_coupling_size_MHz": 21.6, "highest_NQR_line_MHz": 10.8}}}, "ground_state": {"method": "r²SCAN", "program": "dft", "energy_above_hull_meV_per_atom": 23, "magnetic_order": "antiferromagnetic"}, "notes_on_the_results": {"notes": ["Where the asymmetry is near 1, Vzz's sign and axis say little.", "The remaining notes are on the crystal's structure and ground state.", "The crystal's relaxation began in space group P3 with 23 atoms in the primitive cell, and didn't keep that symmetry.", "Without a U, the gap in r²SCAN of a compound with moments on an open d shell can be several times too narrow."]}, "run_times": {"this_property": ["r²SCAN single point with electric field gradients (46 atoms, 48 k-points, spin-polarised): 2.9 min on 16 vCPUs (AMD EPYC)."]}}